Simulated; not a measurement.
{"formula": "Ba3SrS4", "space_group": "Cmmm", "property": "infrared spectrum", "method": {"name": "r²SCAN+rVV10, from the harmonic vibrations at Γ and the Born charges, with the response to a field in r²SCAN", "program": "dft", "known_error": "In our tests of r²SCAN on 200 measured infrared and Raman lines of 41 crystals, half of the frequencies were within 1.6% and nine in ten within 7%, soft ones worst, but no intensity was compared with a measurement."}, "notes": ["By symmetry, the optical modes are 2Ag + 2B1g + B2g + B3g, seen in Raman spectra alone; 4B1u + 5B2u + 5B3u, seen in infrared spectra alone; and Au, seen in neither.", "Only a few kinds of bond are examined in naming a mode's motion, so it may also stretch others.", "The lines are at their harmonic, transverse frequencies. Stability away from Γ wasn't calculated. Intensities are areas, averaged over directions and for a mole of the formula as it's written. A relative one has the largest as 100, and is null where symmetry forbids the line. Brackets give the direction of the field that is absorbed. Only the main shares of the kinetic energy are given.", "The remaining notes are on the crystal's structure and ground state.", "The gap in r²SCAN+rVV10 is typically 20 to 30% too narrow, by our tests."], "caution": "Some of these results are doubtful; see the notes after them.", "structure": {"cell": {"a": 8.916, "b": 12.602, "c": 4.456}, "sites": [["Ba", "2a", 0, 0, 0], ["Ba", "4f", 0.25, 0.25, 0.5], ["Sr", "2b", 0.5, 0, 0], ["S", "4h", 0.2591, 0, 0.5], ["S", "4i", 0, 0.255, 0]], "relaxed_in": "r²SCAN+rVV10", "starting_structure": "a calculated one from the Alexandria database"}, "values": {"infrared_active_lines": 14, "strongest_line_cm-1": 151, "its_intensity_km_per_mol": 785, "total_intensity_km_per_mol": 2926, "highest_polar_longitudinal_frequency_cm-1": 268, "lines": [{"frequency_cm-1": 67, "symmetry": "B1u (∥ c)", "relative_intensity": 0, "raman_active": false, "kinetic_energy": "Ba 85%"}, {"frequency_cm-1": 67, "symmetry": "B3u (∥ a)", "relative_intensity": 0, "raman_active": false, "kinetic_energy": "Ba 81%"}, {"frequency_cm-1": 81, "symmetry": "B2u (∥ b)", "relative_intensity": 0, "raman_active": false, "kinetic_energy": "Ba 78%, Sr 21%"}, {"frequency_cm-1": 83, "symmetry": "Au", "relative_intensity": null, "raman_active": false, "kinetic_energy": "Ba 100%"}, {"frequency_cm-1": 84, "symmetry": "B3u (∥ a)", "relative_intensity": 0, "raman_active": false, "kinetic_energy": "Ba 74%, Sr 23%"}, {"frequency_cm-1": 84, "symmetry": "B1u (∥ c)", "relative_intensity": 0, "raman_active": false, "kinetic_energy": "Sr 69%, Ba 27%"}, {"frequency_cm-1": 112, "symmetry": "B2u (∥ b)", "relative_intensity": 0, "raman_active": false, "kinetic_energy": "Ba 68%, Sr 29%"}, {"frequency_cm-1": 144, "symmetry": "B2u (∥ b)", "relative_intensity": 2, "raman_active": false, "kinetic_energy": "Ba 74%, Sr 24%"}, {"frequency_cm-1": 146, "symmetry": "B3u (∥ a)", "relative_intensity": 29, "raman_active": false, "kinetic_energy": "Ba 58%, S 28%"}, {"frequency_cm-1": 151, "symmetry": "B1u (∥ c)", "relative_intensity": 82, "raman_active": false, "kinetic_energy": "S 77%", "motion": "stretches Sr–S and Ba–S"}, {"frequency_cm-1": 151, "symmetry": "B2u (∥ b)", "relative_intensity": 100, "raman_active": false, "kinetic_energy": "S 80%"}, {"frequency_cm-1": 152, "symmetry": "B3u (∥ a)", "relative_intensity": 52, "raman_active": false, "kinetic_energy": "S 51%, Sr 43%", "motion": "stretches Sr–S"}, {"frequency_cm-1": 157, "symmetry": "Ag", "relative_intensity": null, "raman_active": true, "kinetic_energy": "S 100%"}, {"frequency_cm-1": 160, "symmetry": "B2g", "relative_intensity": null, "raman_active": true, "kinetic_energy": "S 100%"}, {"frequency_cm-1": 179, "symmetry": "B1u (∥ c)", "relative_intensity": 41, "raman_active": false, "kinetic_energy": "S 85%", "motion": "stretches Ba–S"}, {"frequency_cm-1": 179, "symmetry": "B3u (∥ a)", "relative_intensity": 42, "raman_active": false, "kinetic_energy": "S 85%, Ba 15%", "motion": "stretches Ba–S"}, {"frequency_cm-1": 190, "symmetry": "B3g", "relative_intensity": null, "raman_active": true, "kinetic_energy": "S 100%", "motion": "stretches Ba–S"}, {"frequency_cm-1": 192, "symmetry": "B1g", "relative_intensity": null, "raman_active": true, "kinetic_energy": "S 100%", "motion": "stretches Ba–S"}, {"frequency_cm-1": 200, "symmetry": "B2u (∥ b)", "relative_intensity": 22, "raman_active": false, "kinetic_energy": "S 93%", "motion": "stretches Ba–S"}, {"frequency_cm-1": 225, "symmetry": "Ag", "relative_intensity": null, "raman_active": true, "kinetic_energy": "S 100%"}, {"frequency_cm-1": 245, "symmetry": "B1g", "relative_intensity": null, "raman_active": true, "kinetic_energy": "S 100%", "motion": "stretches Ba–S"}]}, "ground_state": {"method": "r²SCAN+rVV10", "program": "dft", "energy_above_hull_meV_per_atom": 15, "magnetic_order": "none"}, "notes_on_the_results": {"notes": ["The second strongest line, at 151 cm⁻¹, is 82% as strong as the strongest, so a small error could make them change places.", "The Born charges, as means over directions and each element's atoms, are 2.56 for Ba, 2.39 for Sr and −2.52 for S."]}, "run_times": {"this_property": ["r²SCAN+rVV10 finite-difference Γ-point phonons with their ground state (8 atoms, 54 k-points): 29 s on 16 vCPUs (Intel Xeon).", "r²SCAN DFPT permittivity and Born charges with their ground state (8 atoms, 54 k-points, further k-points of its own for the field's response): 13 s on 16 vCPUs (AMD EPYC).", "Together these used 11 vCPU-minutes."]}}